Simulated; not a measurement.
{"formula": "Y5FeAg2", "space_group": "Pbam", "property": "altermagnetism and spin splitting", "method": {"name": "r²SCAN", "program": "The DFT code and BoltzTraP2 26.3.1", "known_error": "Its classing of a given order agreed with a second analysis for all 137 antiferromagnets in our tests, and r²SCAN overstated the largest splitting by 40% in the one metal that we set against photoemission (Yang et al., arXiv:2405.12575)."}, "notes": ["The remaining notes are on the crystal's structure and ground state.", "r²SCAN puts the magnetic metals Cr, Fe and Co too low in energy beside many of their compounds, so one that has been made can seem unstable, most of all where that element is among its competing phases.", "r²SCAN can give a metal moments that are too large, or that the real one lacks, and can choose the wrong order."], "structure": {"cell": {"a": 6.899, "b": 11.814, "c": 5.009}, "sites": [["Y", "2a", 0, 0, 0], ["Y", "4g", 0.1397, 0.2944, 0], ["Y", "4h", 0.1766, 0.5927, 0.5], ["Fe", "2c", 0, 0.5, 0], ["Ag", "4h", 0.1001, 0.8522, 0.5]], "relaxed_in": "r²SCAN", "starting_structure": "a guess, made by putting other elements into a known structure and scaling its cell"}, "values": {"is_altermagnet": true, "largest_spin_moment_within_a_sphere_μB": 2.27, "wave_type": "d", "mean_splitting_in_the_top_1_eV_of_filled_states_eV": 0.027, "mean_splitting_in_the_bottom_1_eV_of_empty_states_eV": 0.028, "largest_splitting_in_those_filled_states_eV": 0.204, "largest_spin_polarisation_of_a_current_percent": null, "is_clearly_below_other_sorts_of_order": false, "best_other_order_less_best_altermagnet_meV_per_magnetic_atom": 0.1}, "ground_state": {"method": "r²SCAN", "program": "dft", "energy_above_hull_meV_per_atom": 101, "magnetic_order": "antiferromagnetic"}, "notes_on_the_results": {"notes": ["In the calculated order, spins are parallel out to 5.01 Å, and opposed in all of the Fe–Fe pairs at 6.84 Å and in none at 6.90 Å. The real crystal's pattern can be another.", "It is an altermagnet, of d-wave type. No translation or inversion takes one spin's atoms to the other's, but a twofold screw rotation does. So the two spins' bands are split, with a sign that changes across two surfaces through Γ. Of the orders that were searched, the best that isn't an altermagnet lies 5.2 meV per Fe higher. That compares the best order of each sort on the structure and k-points of the search's rougher runs, and so leaves out what each gains by relaxing. An order that alternates from cell to cell is no altermagnet. For each of the 7 distinct ways to double the cell, the one that is most like this order was also run, with no atom moved from this order's own relaxed structure. The lowest of those, which alternates across the (001) planes, lies within 4 meV per Fe of it, which is too close to rank. The energy that is given for the best other order counts the lowest of the doubled cells too.", "The splittings leave out spin–orbit coupling, and are between each band and the same band of the other spin at its k-point. A mean splitting is over a mesh of 251 k-points that is skewed to keep off the planes where symmetry allows no splitting. The largest splitting found in the top 1 eV of the filled states is 0.20 eV, between −0.47 and −0.27 eV from the Fermi level, at a point near k = (0.14, 0.27, 0.47). Bands are paired in order of energy, which understates a splitting where they cross. By BoltzTraP2, at 300 K and with one relaxation time for both spins, a current is polarised by 1% at most, which is less than the k-mesh resolves. Here k is in the reciprocal axes of the conventional cell."]}, "run_times": {"this_property": ["r²SCAN single point with band energies (16 atoms, 210 k-points, bands at 125 k-points, spin-polarised): 48 s on 16 vCPUs (AMD EPYC).", "BoltzTraP2, band interpolation and Boltzmann transport for one spin (16 atoms, 12 bands, 145 irreducible k-points): 2 s on 16 vCPUs (AMD EPYC).", "r²SCAN single point, 8 runs (spin-polarised): from 33 s to 2.5 min (both of those: 32 atoms, 48 k-points) on 16 vCPUs, summing to 11 min.", "Together these used 3.2 vCPU-hours."]}}